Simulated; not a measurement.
{"formula": "La2NiPt", "space_group": "Amm2", "property": "electric field gradients and quadrupole couplings", "method": {"name": "r²SCAN", "program": "our DFT code", "known_error": "These runs use's own PAW data, which differ from the ground state's."}, "notes": ["The gradients are for atoms at rest. Vzz is the tensor's principal value of largest size. A coupling is the size of eQVzz/h, for the isotope's tabulated quadrupole moment Q (Stone, IAEA, INDC(NDS)-0833, 2021). A site's number counts its element's sites in the structure's order.", "Spin–orbit coupling is left out, which can move the gradients at and beside Pt. In our tests it moved some heavy elements' by next to nothing, and Bi's in Bi₂Se₃ by over half.", "We haven't compared a gradient at Pt with measurement, so the known error doesn't cover it."], "caution": "Some of these results are doubtful; see the notes after them.", "structure": {"cell": {"a": 4.456, "b": 3.962, "c": 10.948}, "sites": [["La", "2a", 0, 0, 0], ["La", "2b", 0.5, 0, 0.2716], ["Ni", "2a", 0, 0, 0.7201], ["Pt", "2b", 0.5, 0, 0.5555]], "relaxed_in": "r²SCAN", "starting_structure": "a calculated one from the Materials Project"}, "values": {"sites": {"La1": {"Vzz_1e21_V_per_m2": 6.6, "asymmetry": 0.02, "isotope": "139La", "quadrupole_coupling_size_MHz": 32.9, "highest_NQR_line_MHz": 7.05}, "La2": {"Vzz_1e21_V_per_m2": -0.97, "asymmetry": 0.36, "isotope": "139La", "quadrupole_coupling_size_MHz": 4.82, "highest_NQR_line_MHz": 1.02}, "Ni": {"Vzz_1e21_V_per_m2": 2.51, "asymmetry": 0.38, "isotope": "61Ni", "quadrupole_coupling_size_MHz": 9.84, "highest_NQR_line_MHz": 5.03}, "Pt": {"Vzz_1e21_V_per_m2": 19.0, "asymmetry": 0.48, "Vzz_axis": "along b"}}}, "ground_state": {"method": "r²SCAN", "program": "our DFT code", "energy_above_hull_meV_per_atom": 8, "magnetic_order": "none"}, "notes_on_the_results": {"notes": ["By Löwdin's projections in our DFT code, Pt's d orbitals hold 9.00 electrons, and dxy + dx²−y² − (dxz + dyz)/2 − dz² is −0.02, with z along the axis of Vzz. These counts move charge from anions to cations, so they compare only between sites with like neighbours, and to about 0.03 electron. A positive imbalance makes Vzz more positive, but uneven p orbitals, which aren't counted, often outweigh it.", "The gradient at Pt is what is left of large parts that cancel.", "The gradient at Ni is less sure than the known error says. In our repeats of gradients over 0.3 × 10²¹ V/m² that passed our other checks, our DFT code's and VASP's sizes differed by over a quarter at 17 of 48 sites of Ni, against 4% of the sites of most other elements.", "At La1, La2 and Ni, a coarser mesh of k-points may change the gradient by up to a quarter, or by 0.04 × 10²¹ V/m² where it is small."]}, "run_times": {"this_property": ["Our DFT code, r²SCAN single point with electric field gradients (4 atoms, 10,584 k-points): 1.8 min on 16 vCPUs (Intel Xeon).", "Our DFT code, r²SCAN single point with electric field gradients on a coarser k-mesh as a check (4 atoms, 4,200 k-points): 2.6 min on 4 vCPUs (Intel Xeon).", "Our DFT code, r²SCAN single point (4 atoms, 2,160 k-points): 79 s on 4 vCPUs (AMD EPYC).", "Together these used 44 vCPU-minutes."]}}